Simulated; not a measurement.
{"formula": "NaCuF4", "space_group": "Cmc2_1", "property": "band gap", "method": {"name": "HSE06, without phonons or spin–orbit coupling", "program": "dft", "known_error": "In our tests on 44 magnetic insulators of 3d metals, HSE06 missed the measured gap, mostly an edge of absorption, by 0.7 eV on average, and was usually too wide."}, "notes": ["Whether the gap is direct is judged in the zone of the magnetic cell, which is twice as large as the crystal's primitive cell and folds its bands.", "Excitations within a partly filled d shell can absorb light far below this gap.", "The remaining notes are on the crystal's structure and ground state.", "r²SCAN can choose the wrong magnetic order, or give one to a crystal that really has none."], "structure": {"cell": {"a": 3.764, "b": 14.806, "c": 5.297}, "sites": [["Na", "4a", 0, 0.1823, 0], ["Cu", "4a", 0, 0.413, 0.0413], ["F", "4a", 0, 0.0875, 0.5501], ["F", "4a", 0, 0.3099, 0.2411], ["F", "4a", 0, 0.3414, 0.7569], ["F", "4a", 0, 0.4791, 0.351]], "relaxed_in": "r²SCAN", "starting_structure": "a calculated one from the Alexandria database"}, "values": {"band_gap_eV": 3.62, "gap_type": "direct", "least_direct_gap_eV": 3.62}, "ground_state": {"method": "r²SCAN", "program": "dft", "energy_above_hull_meV_per_atom": 0, "band_gap_eV": 1.59, "magnetic_order": "antiferromagnetic"}, "run_times": {"this_property": ["HSE06 single point with band energies (24 atoms, 24 k-points, bands at 8 k-points, spin-polarised): 3.2 min on 16 vCPUs (Intel Xeon)."]}}